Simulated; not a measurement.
{"formula": "CaLaCuSeS2", "space_group": "Cmcm", "property": "refractive index and optical absorption", "method": {"name": "r²SCAN by independent particles, moved to HSE06's gap, without excitons, local fields, phonons or spin–orbit coupling", "program": "dft", "known_error": "In our tests on 54 crystals with direct gaps over 1.2 eV, it missed the refractive index measured below the gap by 3% on average, while Abbe numbers were about a quarter too high, and absorption near the edge was often only half the measured."}, "notes": ["r²SCAN misplaces the f levels of La, so the transitions from or to them are unreliable.", "The onsets share the error of HSE06's gap. In our tests on 80 compounds of Cu or Ag, HSE06 missed the measured gap by 0.35 eV on average, and was usually too narrow.", "Coordinates of k are in the reciprocal axes of the conventional cell.", "The remaining notes are on the crystal's structure and ground state.", "r²SCAN puts Cu's and Ag's filled d levels too high, so such a compound's gap is typically 0.6 to 1.1 eV too narrow, and can close."], "structure": {"cell": {"a": 3.995, "b": 12.838, "c": 11.2}, "sites": [["Ca", "4c", 0, 0.2326, 0.25], ["La", "4a", 0, 0, 0], ["Cu", "4c", 0, 0.5244, 0.25], ["Se", "4c", 0, 0.9072, 0.25], ["S", "8f", 0, 0.3611, 0.5911]], "relaxed_in": "r²SCAN", "starting_structure": "a calculated one from the Open Quantum Materials Database"}, "values": {"refractive_index_at_long_wavelengths": 2.47, "electronic_permittivity": 6.11, "refractive_index_at_589_nm": 2.66, "refractive_index_at_589_nm_by_polarisation": {"along a": 2.68, "along b": 2.61, "along c": 2.68}, "birefringence_at_long_wavelengths": 0.084, "birefringence_at_589_nm": 0.074, "abbe_number": null, "onset_of_direct_absorption_at_1_per_μm_eV": 2.63, "onset_above_band_gap_eV": 0.45, "onset_of_direct_absorption_at_10_per_μm_eV": 3.61, "direct_absorption_at_589_nm_per_μm": 0, "efficiency_of_an_ideal_solar_cell_0.5_μm_thick_by_direct_absorption_percent": 9.0}, "ground_state": {"method": "r²SCAN", "program": "dft", "energy_above_hull_meV_per_atom": 69, "magnetic_order": "none"}, "notes_on_the_results": {"notes": ["Every transition is moved up by 0.62 eV, which makes the least direct gap 2.20 eV, as in HSE06. The band gap in HSE06 is 2.17 eV, and without phonons nothing is absorbed between the two.", "The transition across r²SCAN's least direct gap, at the zone-boundary point k = (0, 1, 0), is weak: its Kane energy 2|p|²/m is 0.02 eV, as a mean over polarisations (0.05 along a, 0.00 along b and 0.00 along c). The first transition at that point whose mean Kane energy is 1 eV or more lies 1.42 eV higher.", "Direct absorption that is under 1 per μm, but can still matter in a thick piece, begins at the least direct gap of 2.20 eV.", "Some polarisation reaches 1 per μm at 2.57 eV, and at 2.92 eV all of them do, a spread of 0.34 eV. By axis, it is first reached at 2.92 eV along a, 2.57 eV along b and 2.77 eV along c.", "Up to 9 eV, the mean ε₂, smoothed, has peaks of 8.9 at 4.2 eV, 7.9 at 6.5 eV and 7.6 at 7.8 eV.", "The mean index rises by 0.2088 from 656 to 486 nm, for an Abbe number of 8.0, which doesn't count, since the crystal absorbs at or near those wavelengths.", "Sunlight (AM1.5G) offers 11.1 mA/cm² above the band gap of 2.17 eV, of which a film 500 nm thick on a mirror, with no reflection at its front, absorbs 5.3. With only the radiative loss of a perfect absorber with that gap, a film's efficiency would be 9.0%."]}, "run_times": {"this_property": ["HSE06 single point (12 atoms, 48 k-points): 28 s on 16 vCPUs (AMD EPYC).", "r²SCAN single point with independent-particle optics, 2 runs (12 atoms, 80 k-points): 30 s (1 k-point for the optics, 55 empty bands) and 11 min (88 empty bands) on 4 vCPUs (AMD EPYC).", "Together these used 55 vCPU-minutes."]}}